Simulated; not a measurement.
{"formula": "PdAuSn4", "space_group": "P2_1/c", "property": "optical response and colour of a metal", "method": {"name": "r²SCAN", "program": "dft", "known_error": "In our tests on 21 metals, its reflectance near 633 nm missed the measured one by 4 percentage points in the median, but by 19 to 28 in copper, TiN and AuAl₂, and in an earlier test by 38 in VN."}, "notes": ["The spectrum is that of independent particles, without local fields or spin–orbit coupling. The free electrons' damping isn't calculated, but taken as 0.1 eV. The transitions between bands are smeared by 0.1 eV, and their lifetimes, which would smooth peaks and dips, are left out.", "A reflectance is a flat surface's at normal incidence, and the colour is that of its mirror reflection in daylight. They and ε are means over polarisations. The film is free-standing and has that mean ε, and the sunlight is AM1.5G. The sphere is far smaller than the wavelength, and a value for a range is a mean over photon energy.", "The lowest plasmon is taken as the first energy at which ε₁ rises through zero with an ε₂ under 2, or under 5 if that zero is sharp. The strongest peak of energy loss can lie far higher. Over 8 eV ε₁ often grazes zero, so the plasmon can be many eV wide, and another zero could have counted. Its energy hasn't been tested against measurement.", "The remaining notes are on the crystal's structure and ground state.", "r²SCAN puts grey tin, the reference for Sn, about 0.1 eV per atom too far below white tin, the metal (against the real difference in Mehl et al., arXiv:2010.07168). So a metal's formation energy can be about 0.1 eV too high for each Sn atom, as our fit to measured intermetallics also finds, with a wide scatter. That changes its energy above the hull only where elemental Sn is a competing phase."], "caution": "The crystal's structure or ground state is in some doubt; see the notes after the results.", "values": {"unscreened_plasma_energy_of_free_electrons_eV": 4.74, "least_unscreened_plasma_energy_over_polarisations_eV": 4.18, "polarisation_of_plasmon_and_onset": "in the direction in which the crystal conducts best", "lowest_plasmon_eV": 11.77, "interband_onset_eV": null, "reflectance_percent": {"450 nm": 69, "550 nm": 70, "633 nm": 70, "650 nm": 69}, "permittivity_at_633_nm": {"ε1": -14, "ε2": 32}, "interband_ε2": {"0.5 eV": 106, "0.75 eV": 63, "1 eV": 48, "1.25 eV": 40, "1.5 eV": 37, "2 eV": 31, "3 eV": 13, "5 eV": 5.1}, "plasmonic_quality_−ε1/ε2_at_633_nm": 0.43, "colour_CIELAB": {"L*": 87, "a*": 0, "b*": 1, "C*": 1}, "sunlight_absorbed_by_an_opaque_piece_percent": 29, "daylight_through_a_10_nm_film_percent": 14, "width_of_hyperbolic_range_eV": 0.0, "absorption_of_a_small_sphere_in_water_um2_per_um3": {"400 to 700 nm": 11, "700 to 1350 nm": 3.2}, "mean_interband_ε2_from_800_to_2500_nm": 54}, "structure": {"cell": {"a": 5.776, "b": 7.008, "c": 7.027, "beta": 87.92}, "sites": [["Pd", "2a", 0, 0, 0], ["Au", "2d", 0.5, 0, 0.5], ["Sn", "4e", 0.0636, 0.1463, 0.357], ["Sn", "4e", 0.416, 0.6398, 0.3677]], "relaxed_in": "r²SCAN", "starting_structure": "a calculated one from the Alexandria database"}, "ground_state": {"method": "r²SCAN", "program": "dft", "energy_above_hull_meV_per_atom": 66, "magnetic_order": "none"}, "notes_on_the_results": {"notes": ["The free electrons' plasma energy is 4.74 eV (5.6 at 5° from a, 4.3 along b and 4.2 nearly perpendicular to the ab plane). The plasmon is given for light polarised in the direction in which the crystal conducts best. With the transitions between bands, the lowest plasmon lies at 11.77 eV, where that polarisation's ε₁ rises through zero and ε₂, with the free electrons' part, is 0.98.", "For light polarised in the direction in which the crystal conducts best, the ε₂ of the transitions between bands is already over 1 at 0.3 eV, the lowest energy that is looked at, so no onset is given. A clear window, in which it stays under 1 just above the plasmon, is looked for only where the plasmon lies under 5 eV.", "At 633 nm, depending on the polarisation, the reflectance runs from 67 to 71%, a contrast of 3 points by the unrounded values.", "The absorption of a small sphere of it in water has no strong, clear peak between 0.5 and 5 eV, but rises to 101 μm² per μm³ by 5 eV. The sphere's plasmon needs ε₁ near −3.5 and a small ε₂.", "From 1.09 eV to 1.62 eV, ε₁ is negative for one polarisation and positive for another. But to count as hyperbolic it has to be larger in size than ε₂ in both, and no such range is 0.05 eV wide. Within that stretch it comes nearest at 1.48 eV, where ε is −22 + 30i along a and 6.2 + 44i along c.", "The remaining notes are on the crystal's structure and ground state.", "The crystal's relaxation moved far from the starting structure.", "Another structure of this formula, one from Alexandria in space group P4/mmm, lies 32 meV per atom below the crystal."]}, "run_times": {"this_property": ["r²SCAN single point with independent-particle optics (12 atoms, 210 k-points, 105-point k-mesh for the optics, 186 bands, k·p interpolation between the k-points): 38 s on 16 vCPUs (AMD EPYC)."]}}